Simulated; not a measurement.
{"formula": "Sr6Y2Al4O15", "space_group": "C2", "property": "infrared spectrum", "method": {"name": "r²SCAN, from the harmonic vibrations at Γ and the Born charges", "program": "dft", "known_error": "In our tests of r²SCAN on 200 measured infrared and Raman lines of 41 crystals, half of the frequencies were within 1.6% and nine in ten within 7%, soft ones worst, but no intensity was compared with a measurement."}, "notes": ["By symmetry, the optical modes are 38A + 40B, seen in both Raman and infrared spectra.", "Only a few kinds of bond are examined in naming a mode's motion, so it may also stretch others.", "The lines are at their harmonic, transverse frequencies. Stability away from Γ wasn't calculated. Intensities are areas, averaged over directions and for a mole of the formula as it's written. A relative one has the largest as 100. Brackets give the direction of the field that is absorbed. Only the main shares of the kinetic energy are given.", "The remaining notes are on the crystal's structure and ground state.", "The gap in r²SCAN is typically 20 to 30% too narrow, by our tests."], "caution": "Some of these results are doubtful; see the notes after them.", "values": {"infrared_active_lines": 78, "strongest_line_cm-1": 779, "its_intensity_km_per_mol": 1478, "total_intensity_km_per_mol": 18343, "highest_polar_longitudinal_frequency_cm-1": 928, "lines": [{"frequency_cm-1": 59, "symmetry": "A (∥ b)", "relative_intensity": 6, "raman_active": true, "kinetic_energy": "Sr 91%"}, {"frequency_cm-1": 64, "symmetry": "B (⊥ b)", "relative_intensity": 0, "raman_active": true, "kinetic_energy": "Sr 80%, O 18%"}, {"frequency_cm-1": 66, "symmetry": "B (⊥ b)", "relative_intensity": 4, "raman_active": true, "kinetic_energy": "Sr 72%, O 22%"}, {"frequency_cm-1": 73, "symmetry": "A (∥ b)", "relative_intensity": 2, "raman_active": true, "kinetic_energy": "Sr 69%, O 25%"}, {"frequency_cm-1": 78, "symmetry": "B (⊥ b)", "relative_intensity": 1, "raman_active": true, "kinetic_energy": "Sr 75%, O 21%"}, {"frequency_cm-1": 88, "symmetry": "A (∥ b)", "relative_intensity": 4, "raman_active": true, "kinetic_energy": "Sr 76%, O 17%"}, {"frequency_cm-1": 89, "symmetry": "B (⊥ b)", "relative_intensity": 1, "raman_active": true, "kinetic_energy": "Sr 67%, O 28%"}, {"frequency_cm-1": 94, "symmetry": "A (∥ b)", "relative_intensity": 9, "raman_active": true, "kinetic_energy": "Sr 66%, O 29%"}, {"frequency_cm-1": 95, "symmetry": "B (⊥ b)", "relative_intensity": 16, "raman_active": true, "kinetic_energy": "Sr 61%, O 28%"}, {"frequency_cm-1": 106, "symmetry": "A (∥ b)", "relative_intensity": 6, "raman_active": true, "kinetic_energy": "Sr 80%, O 16%"}, {"frequency_cm-1": 110, "symmetry": "A (∥ b)", "relative_intensity": 0, "raman_active": true, "kinetic_energy": "Sr 71%, O 26%"}, {"frequency_cm-1": 110, "symmetry": "B (⊥ b)", "relative_intensity": 0, "raman_active": true, "kinetic_energy": "Sr 51%, O 38%"}, {"frequency_cm-1": 116, "symmetry": "A (∥ b)", "relative_intensity": 20, "raman_active": true, "kinetic_energy": "Sr 46%, O 41%"}, {"frequency_cm-1": 127, "symmetry": "B (⊥ b)", "relative_intensity": 1, "raman_active": true, "kinetic_energy": "Sr 58%, O 28%"}, {"frequency_cm-1": 135, "symmetry": "A (∥ b)", "relative_intensity": 20, "raman_active": true, "kinetic_energy": "Sr 41%, O 35%, Y 19%"}, {"frequency_cm-1": 139, "symmetry": "B (⊥ b)", "relative_intensity": 2, "raman_active": true, "kinetic_energy": "Sr 59%, O 34%"}, {"frequency_cm-1": 149, "symmetry": "B (⊥ b)", "relative_intensity": 10, "raman_active": true, "kinetic_energy": "Sr 50%, Y 24%, O 23%"}, {"frequency_cm-1": 150, "symmetry": "A (∥ b)", "relative_intensity": 0, "raman_active": true, "kinetic_energy": "O 43%, Sr 29%, Y 25%"}, {"frequency_cm-1": 157, "symmetry": "A (∥ b)", "relative_intensity": 0, "raman_active": true, "kinetic_energy": "Sr 44%, O 28%, Y 22%"}, {"frequency_cm-1": 158, "symmetry": "B (⊥ b)", "relative_intensity": 2, "raman_active": true, "kinetic_energy": "O 48%, Sr 41%"}, {"frequency_cm-1": 164, "symmetry": "A (∥ b)", "relative_intensity": 7, "raman_active": true, "kinetic_energy": "O 60%, Sr 32%"}, {"frequency_cm-1": 166, "symmetry": "B (⊥ b)", "relative_intensity": 46, "raman_active": true, "kinetic_energy": "Sr 47%, O 42%"}, {"frequency_cm-1": 170, "symmetry": "B (⊥ b)", "relative_intensity": 31, "raman_active": true, "kinetic_energy": "Sr 41%, O 31%, Y 19%"}, {"frequency_cm-1": 178, "symmetry": "B (⊥ b)", "relative_intensity": 18, "raman_active": true, "kinetic_energy": "O 54%, Sr 37%"}, {"frequency_cm-1": 180, "symmetry": "A (∥ b)", "relative_intensity": 1, "raman_active": true, "kinetic_energy": "O 59%, Sr 28%"}, {"frequency_cm-1": 186, "symmetry": "A (∥ b)", "relative_intensity": 1, "raman_active": true, "kinetic_energy": "Y 40%, O 39%"}, {"frequency_cm-1": 191, "symmetry": "B (⊥ b)", "relative_intensity": 4, "raman_active": true, "kinetic_energy": "O 75%"}, {"frequency_cm-1": 199, "symmetry": "A (∥ b)", "relative_intensity": 1, "raman_active": true, "kinetic_energy": "O 72%, Sr 16%"}, {"frequency_cm-1": 203, "symmetry": "B (⊥ b)", "relative_intensity": 14, "raman_active": true, "kinetic_energy": "O 57%, Al 20%, Sr 15%"}, {"frequency_cm-1": 213, "symmetry": "A (∥ b)", "relative_intensity": 0, "raman_active": true, "kinetic_energy": "O 60%, Y 23%, Sr 15%"}, {"frequency_cm-1": 214, "symmetry": "B (⊥ b)", "relative_intensity": 3, "raman_active": true, "kinetic_energy": "Sr 48%, O 42%"}, {"frequency_cm-1": 218, "symmetry": "B (⊥ b)", "relative_intensity": 18, "raman_active": true, "kinetic_energy": "O 55%, Sr 20%, Y 19%"}, {"frequency_cm-1": 221, "symmetry": "A (∥ b)", "relative_intensity": 19, "raman_active": true, "kinetic_energy": "O 80%"}, {"frequency_cm-1": 232, "symmetry": "A (∥ b)", "relative_intensity": 22, "raman_active": true, "kinetic_energy": "O 56%, Y 37%"}, {"frequency_cm-1": 235, "symmetry": "B (⊥ b)", "relative_intensity": 9, "raman_active": true, "kinetic_energy": "O 56%, Y 21%"}, {"frequency_cm-1": 247, "symmetry": "B (⊥ b)", "relative_intensity": 33, "raman_active": true, "kinetic_energy": "O 46%, Y 30%, Sr 22%"}, {"frequency_cm-1": 256, "symmetry": "A (∥ b)", "relative_intensity": 48, "raman_active": true, "kinetic_energy": "O 61%, Y 33%"}, {"frequency_cm-1": 257, "symmetry": "B (⊥ b)", "relative_intensity": 30, "raman_active": true, "kinetic_energy": "O 72%"}, {"frequency_cm-1": 274, "symmetry": "B (⊥ b)", "relative_intensity": 42, "raman_active": true, "kinetic_energy": "O 54%, Y 32%"}, {"frequency_cm-1": 278, "symmetry": "A (∥ b)", "relative_intensity": 0, "raman_active": true, "kinetic_energy": "O 74%, Al 17%", "motion": "shifts AlO₄ groups"}, {"frequency_cm-1": 296, "symmetry": "A (∥ b)", "relative_intensity": 0, "raman_active": true, "kinetic_energy": "O 89%", "motion": "bends AlO₄ groups"}, {"frequency_cm-1": 296, "symmetry": "B (⊥ b)", "relative_intensity": 38, "raman_active": true, "kinetic_energy": "O 66%, Y 16%"}, {"frequency_cm-1": 306, "symmetry": "A (∥ b)", "relative_intensity": 1, "raman_active": true, "kinetic_energy": "O 73%, Al 16%"}, {"frequency_cm-1": 306, "symmetry": "B (⊥ b)", "relative_intensity": 1, "raman_active": true, "kinetic_energy": "O 92%", "motion": "bends Al₂O₇ groups"}, {"frequency_cm-1": 329, "symmetry": "A (∥ b)", "relative_intensity": 0, "raman_active": true, "kinetic_energy": "O 83%, Al 15%", "motion": "bends Al₂O₇ groups"}, {"frequency_cm-1": 347, "symmetry": "A (∥ b)", "relative_intensity": 0, "raman_active": true, "kinetic_energy": "O 91%"}, {"frequency_cm-1": 350, "symmetry": "B (⊥ b)", "relative_intensity": 7, "raman_active": true, "kinetic_energy": "O 94%", "motion": "bends AlO₄ groups"}, {"frequency_cm-1": 353, "symmetry": "B (⊥ b)", "relative_intensity": 14, "raman_active": true, "kinetic_energy": "O 92%", "motion": "bends Al₂O₇ groups"}, {"frequency_cm-1": 356, "symmetry": "A (∥ b)", "relative_intensity": 2, "raman_active": true, "kinetic_energy": "O 73%, Al 18%"}, {"frequency_cm-1": 362, "symmetry": "A (∥ b)", "relative_intensity": 0, "raman_active": true, "kinetic_energy": "O 86%", "motion": "bends Al₂O₇ groups"}, {"frequency_cm-1": 365, "symmetry": "B (⊥ b)", "relative_intensity": 1, "raman_active": true, "kinetic_energy": "O 83%", "motion": "bends AlO₄ groups"}, {"frequency_cm-1": 399, "symmetry": "B (⊥ b)", "relative_intensity": 57, "raman_active": true, "kinetic_energy": "O 62%, Al 36%", "motion": "bends Al₂O₇ groups"}, {"frequency_cm-1": 413, "symmetry": "A (∥ b)", "relative_intensity": 3, "raman_active": true, "kinetic_energy": "O 61%, Al 38%", "motion": "bends Al₂O₇ groups"}, {"frequency_cm-1": 427, "symmetry": "B (⊥ b)", "relative_intensity": 24, "raman_active": true, "kinetic_energy": "O 58%, Al 38%", "motion": "bends Al₂O₇ groups"}, {"frequency_cm-1": 432, "symmetry": "B (⊥ b)", "relative_intensity": 8, "raman_active": true, "kinetic_energy": "O 58%, Al 38%"}, {"frequency_cm-1": 442, "symmetry": "B (⊥ b)", "relative_intensity": 26, "raman_active": true, "kinetic_energy": "O 53%, Al 43%", "motion": "bends AlO₄ groups"}, {"frequency_cm-1": 445, "symmetry": "A (∥ b)", "relative_intensity": 14, "raman_active": true, "kinetic_energy": "O 52%, Al 42%", "motion": "bends AlO₄ groups"}, {"frequency_cm-1": 456, "symmetry": "B (⊥ b)", "relative_intensity": 0, "raman_active": true, "kinetic_energy": "O 55%, Al 39%", "motion": "bends AlO₄ groups"}, {"frequency_cm-1": 461, "symmetry": "A (∥ b)", "relative_intensity": 0, "raman_active": true, "kinetic_energy": "O 63%, Al 35%"}, {"frequency_cm-1": 473, "symmetry": "A (∥ b)", "relative_intensity": 6, "raman_active": true, "kinetic_energy": "O 73%, Al 22%"}, {"frequency_cm-1": 481, "symmetry": "B (⊥ b)", "relative_intensity": 0, "raman_active": true, "kinetic_energy": "O 76%, Al 22%"}, {"frequency_cm-1": 487, "symmetry": "A (∥ b)", "relative_intensity": 0, "raman_active": true, "kinetic_energy": "O 70%, Al 25%", "motion": "bends AlO₄ groups"}, {"frequency_cm-1": 557, "symmetry": "A (∥ b)", "relative_intensity": 0, "raman_active": true, "kinetic_energy": "Al 62%, O 37%", "motion": "stretches Al–O symmetrically"}, {"frequency_cm-1": 689, "symmetry": "B (⊥ b)", "relative_intensity": 86, "raman_active": true, "kinetic_energy": "O 80%, Al 20%", "motion": "stretches Al–O"}, {"frequency_cm-1": 699, "symmetry": "A (∥ b)", "relative_intensity": 30, "raman_active": true, "kinetic_energy": "O 71%, Al 29%", "motion": "stretches Al–O antisymmetrically"}, {"frequency_cm-1": 713, "symmetry": "A (∥ b)", "relative_intensity": 91, "raman_active": true, "kinetic_energy": "O 69%, Al 31%", "motion": "stretches Al–O antisymmetrically"}, {"frequency_cm-1": 718, "symmetry": "B (⊥ b)", "relative_intensity": 8, "raman_active": true, "kinetic_energy": "O 69%, Al 31%", "motion": "stretches Al–O antisymmetrically"}, {"frequency_cm-1": 724, "symmetry": "A (∥ b)", "relative_intensity": 35, "raman_active": true, "kinetic_energy": "O 69%, Al 31%", "motion": "stretches Al–O antisymmetrically"}, {"frequency_cm-1": 730, "symmetry": "B (⊥ b)", "relative_intensity": 21, "raman_active": true, "kinetic_energy": "O 80%, Al 19%", "motion": "stretches Al–O"}, {"frequency_cm-1": 733, "symmetry": "B (⊥ b)", "relative_intensity": 34, "raman_active": true, "kinetic_energy": "O 72%, Al 28%", "motion": "stretches Al–O antisymmetrically"}, {"frequency_cm-1": 745, "symmetry": "A (∥ b)", "relative_intensity": 7, "raman_active": true, "kinetic_energy": "O 68%, Al 32%", "motion": "stretches Al–O"}, {"frequency_cm-1": 753, "symmetry": "B (⊥ b)", "relative_intensity": 81, "raman_active": true, "kinetic_energy": "O 68%, Al 32%", "motion": "stretches Al–O antisymmetrically"}, {"frequency_cm-1": 756, "symmetry": "A (∥ b)", "relative_intensity": 21, "raman_active": true, "kinetic_energy": "O 79%, Al 21%", "motion": "stretches Al–O"}, {"frequency_cm-1": 779, "symmetry": "B (⊥ b)", "relative_intensity": 100, "raman_active": true, "kinetic_energy": "O 76%, Al 24%", "motion": "stretches Al–O"}, {"frequency_cm-1": 783, "symmetry": "A (∥ b)", "relative_intensity": 3, "raman_active": true, "kinetic_energy": "O 80%, Al 19%", "motion": "stretches Al–O"}, {"frequency_cm-1": 818, "symmetry": "A (∥ b)", "relative_intensity": 21, "raman_active": true, "kinetic_energy": "O 64%, Al 36%", "motion": "stretches Al–O antisymmetrically"}, {"frequency_cm-1": 836, "symmetry": "B (⊥ b)", "relative_intensity": 15, "raman_active": true, "kinetic_energy": "O 64%, Al 36%", "motion": "stretches Al–O antisymmetrically"}, {"frequency_cm-1": 910, "symmetry": "B (⊥ b)", "relative_intensity": 30, "raman_active": true, "kinetic_energy": "O 86%", "motion": "stretches Al–O antisymmetrically"}]}, "structure": {"cell": {"a": 17.579, "b": 5.732, "c": 7.698, "beta": 90.75}, "sites": [["Sr", "2a", 0, 0, 0], ["Sr", "2b", 0, 0.9354, 0.5], ["Sr", "4c", 0.1591, 0.5645, 0.9672], ["Sr", "4c", 0.1733, 0.5452, 0.5043], ["Y", "4c", 0.157, 0.0405, 0.2463], ["Al", "4c", 0.013, 0.5006, 0.2267], ["Al", "4c", 0.1907, 0.0522, 0.7561], ["O", "2a", 0, 0.5041, 0], ["O", "4c", 0.0432, 0.216, 0.272], ["O", "4c", 0.0706, 0.6139, 0.6918], ["O", "4c", 0.0883, 0.7041, 0.2589], ["O", "4c", 0.1371, 0.0327, 0.9482], ["O", "4c", 0.1591, 0.0401, 0.5372], ["O", "4c", 0.2399, 0.3199, 0.7668], ["O", "4c", 0.2394, 0.3292, 0.227]], "relaxed_in": "r²SCAN", "starting_structure": "a calculated one from the Materials Project"}, "ground_state": {"method": "r²SCAN", "program": "dft", "energy_above_hull_meV_per_atom": 0, "magnetic_order": "none"}, "notes_on_the_results": {"notes": ["The second strongest line, at 713 cm⁻¹, is 91% as strong as the strongest, so a small error could make them change places.", "The Born charges, as means over directions and each element's atoms, are 2.45 for Sr, 3.67 for Y, 2.59 for Al and −2.16 for O. A line's dipole needn't follow from the mean Born charges, since their principal values run from −2.91 to −1.61 for O."]}, "run_times": {"this_property": ["r²SCAN DFPT Γ-point phonons, permittivity and Born charges with their ground state (27 atoms, 24 k-points, further k-points of its own for the field's response): 1.9 min on 16 vCPUs (AMD EPYC)."]}}